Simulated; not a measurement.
{"formula": "Ti3TaC2As2", "space_group": "P3m1", "property": "optical response and colour of a metal", "method": {"name": "r²SCAN", "program": "dft", "known_error": "In our tests on 21 metals, its reflectance near 633 nm missed the measured one by 4 percentage points in the median, but by 19 to 28 in copper, TiN and AuAl₂, and in an earlier test by 38 in VN."}, "notes": ["The spectrum is that of independent particles, without local fields or spin–orbit coupling. The free electrons' damping isn't calculated, but taken as 0.1 eV. The transitions between bands are smeared by 0.1 eV, and their lifetimes, which would smooth peaks and dips, are left out.", "A reflectance is a flat surface's at normal incidence, and the colour is that of its mirror reflection in daylight. They and ε are means over polarisations. The film is free-standing and has that mean ε, and the sunlight is AM1.5G. The sphere is far smaller than the wavelength, and a value for a range is a mean over photon energy.", "The lowest plasmon is taken as the first energy at which ε₁ rises through zero with an ε₂ under 2, or under 5 if that zero is sharp. The strongest peak of energy loss can lie far higher. Over 8 eV ε₁ often grazes zero, so the plasmon can be many eV wide, and another zero could have counted. Its energy hasn't been tested against measurement."], "structure": {"cell": {"a": 3.245, "c": 11.832}, "sites": [["Ti", "1a", 0, 0, 0], ["Ti", "1a", 0, 0, 0.306], ["Ti", "1b", "1/3", "2/3", 0.4966], ["Ta", "1b", "1/3", "2/3", 0.8068], ["C", "1c", "2/3", "1/3", 0.4013], ["C", "1c", "2/3", "1/3", 0.9059], ["As", "1a", 0, 0, 0.6498], ["As", "1b", "1/3", "2/3", 0.1532]], "relaxed_in": "r²SCAN", "starting_structure": "a calculated one from the Open Quantum Materials Database"}, "values": {"unscreened_plasma_energy_of_free_electrons_eV": 3.2, "least_unscreened_plasma_energy_over_polarisations_eV": 3.01, "polarisation_of_plasmon_and_onset": "none, as they are those of the mean ε", "lowest_plasmon_eV": 21.08, "interband_onset_eV": null, "reflectance_percent": {"450 nm": 46, "550 nm": 46, "633 nm": 47, "650 nm": 48}, "permittivity_at_633_nm": {"ε1": 3.4, "ε2": 17}, "interband_ε2": {"0.5 eV": 54, "0.75 eV": 36, "1 eV": 29, "1.25 eV": 26, "1.5 eV": 24, "2 eV": 17, "3 eV": 14, "5 eV": 11}, "colour_CIELAB": {"L*": 74, "a*": 1, "b*": 0, "C*": 1}, "sunlight_absorbed_by_an_opaque_piece_percent": 47, "daylight_through_a_10_nm_film_percent": 27, "width_of_hyperbolic_range_eV": 0.0, "absorption_of_a_small_sphere_in_water_um2_per_um3": {"400 to 700 nm": 13, "700 to 1350 nm": 5.5}, "mean_interband_ε2_from_800_to_2500_nm": 32}, "ground_state": {"method": "r²SCAN", "program": "dft", "energy_above_hull_meV_per_atom": 31, "magnetic_order": "none"}, "notes_on_the_results": {"notes": ["The free electrons' plasma energy is 3.20 eV (3.3 across c and 3.0 along c). The mean ε₁ first rises through zero at 0.89 eV, but with an ε₂ of 32 that is too damped to count as a plasmon. The lowest zero that is sharp, or has little loss, is the plasmon at 21.08 eV.", "The mean ε₂ of the transitions between bands is already over 1 at 0.3 eV, the lowest energy that is looked at, so no onset is given. A clear window, in which it stays under 1 just above the plasmon, is looked for only where the plasmon lies under 5 eV.", "At 633 nm, by axis, ε is 4.5 + 14i across c and 1.2 + 23i along c. Depending on the polarisation, it reflects 44% across c and 55% along c, a contrast of 12 points by the unrounded values.", "The absorption of a small sphere of it in water has no strong, clear peak between 0.5 and 5 eV, but rises to 43 μm² per μm³ by 5 eV. The sphere's plasmon needs ε₁ near −3.5 and a small ε₂.", "From 4.10 eV to 5.29 eV, ε₁ is negative for one polarisation and positive for another, and that is the widest of several such stretches. But to count as hyperbolic it has to be larger in size than ε₂ in both, and no such range is 0.05 eV wide. Within that stretch it comes nearest at 5.17 eV, where ε is −1.5 + 11i across c and 1.9 + 13i along c."]}, "run_times": {"this_property": ["r²SCAN single point with independent-particle optics (8 atoms, 676 k-points, 99 bands, k·p interpolation between the k-points): 69 s on 4 vCPUs (AMD EPYC)."]}}